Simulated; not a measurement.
{"material": "amorphous B₅₇C₂₅N₁₈ at 1.877 g/cm³", "nominal_atomic_percent": {"B": 57.0, "C": 25.0, "N": 18.0}, "how_its_cells_were_made": "Learned potentials (NEPs) cooled 6 melts of about 100 atoms (starting temperature 3400 to 4100 K) at 7.4 to 130 K/ps, at the stated density. Of several coolings of each, the amorphous one of lowest energy was annealed by the learned potential PET-MAD. The amorphous ones were 5 from NEP89. VASP, in r²SCAN+rVV10 without spin, then relaxed each glass's atoms at 0 K. Springs hindered gas molecules from forming while it was hot. The density is an input. So fast a quench leaves far more dangling bonds than a real film has, and the composition may really crystallise or unmix.", "remarks": ["Some of these results are doubtful; see the notes after them."], "cell": "Number 1 of 5. One cell's values scatter about the glass's.", "atoms_in_the_cell": {"B": 56, "C": 25, "N": 18}, "structure": {"method": "A learned potential's quench, last relaxed in r²SCAN+rVV10 by our DFT code.", "cubic_cell_side_angstrom": 10.08, "positions_angstrom": {"B": [[8.7, 1.59, 9.34], [5.96, 6.38, 3.47], [3.75, 3.42, 5.2], [1.39, 5.31, 8.05], [1.3, 9.28, 6.4], [5.41, 0.47, 2.89], [9.84, 5.06, 3.31], [7.89, 2.6, 3.2], [8.6, 6.86, 3.2], [10.04, 3.46, 7.31], [4.33, 2.21, 9.11], [7.58, 9.27, 5.78], [8.98, 0.64, 4.34], [1.86, 7.55, 6.15], [4.87, 5.73, 1.89], [2.39, 8.61, 7.57], [7.86, 4.68, 4.16], [8.81, 7.86, 0.64], [4.47, 1.8, 3.39], [3.04, 6.15, 9.91], [4.05, 8.56, 7.0], [2.94, 8.83, 1.29], [2.15, 4.2, 5.84], [7.5, 1.08, 1.38], [5.49, 8.09, 4.77], [8.99, 3.26, 1.16], [1.6, 7.96, 9.02], [9.86, 8.64, 2.86], [5.64, 7.33, 1.74], [2.6, 3.27, 2.94], [0.17, 5.62, 0.59], [9.77, 5.16, 5.89], [3.76, 4.5, 7.82], [0.38, 6.7, 8.5], [7.08, 8.8, 2.47], [5.6, 3.82, 3.87], [9.97, 6.97, 5.22], [4.03, 3.84, 0.07], [0.31, 7.57, 0.04], [9.32, 2.91, 5.03], [3.3, 4.93, 3.43], [1.23, 4.98, 1.7], [0.62, 9.54, 4.96], [6.11, 7.96, 0.21], [9.02, 6.96, 7.69], [2.37, 7.82, 3.5], [2.07, 6.88, 7.7], [5.77, 10.05, 8.45], [1.2, 6.84, 1.4], [4.18, 9.92, 9.67], [8.69, 1.28, 6.74], [6.61, 8.01, 7.37], [7.72, 6.81, 5.35], [4.6, 9.03, 3.12], [7.37, 0.33, 8.85], [3.38, 1.46, 1.3]], "C": [[2.87, 7.72, 4.99], [9.23, 2.94, 9.77], [9.81, 3.79, 8.84], [0.34, 5.05, 9.24], [0.95, 7.45, 2.86], [0.48, 8.24, 5.66], [9.76, 4.54, 1.83], [8.87, 6.34, 6.27], [2.48, 3.92, 4.32], [2.69, 4.69, 2.01], [2.2, 7.64, 0.42], [0.91, 4.55, 6.69], [8.49, 8.11, 2.22], [4.13, 8.15, 5.45], [3.73, 5.14, 0.93], [7.74, 7.58, 8.32], [7.43, 6.13, 3.94], [7.56, 7.69, 9.71], [2.96, 5.74, 8.41], [5.31, 8.58, 7.88], [4.9, 5.19, 3.4], [6.81, 8.04, 5.72], [5.09, 8.67, 9.38], [5.84, 7.99, 3.16], [0.05, 6.54, 3.71]], "N": [[6.72, 0.16, 2.31], [3.29, 8.53, 2.66], [7.9, 0.68, 0.08], [3.19, 1.96, 2.68], [7.96, 2.38, 1.8], [3.37, 0.07, 0.78], [9.89, 9.77, 3.75], [8.45, 0.93, 8.06], [3.48, 4.07, 6.44], [7.03, 3.62, 3.77], [4.82, 2.74, 4.5], [4.63, 0.88, 8.74], [8.92, 2.03, 4.02], [9.3, 4.36, 4.63], [4.46, 3.66, 8.75], [8.27, 0.34, 5.64], [3.75, 2.44, 0.35], [9.41, 2.5, 6.4]]}}, "density": {"method": "It's an input.", "g_per_cm3": 1.88}, "pressure": {"method": "The static pressure at that density, in r²SCAN+rVV10 by our DFT code.", "known_error": "It was within 1.5 GPa of VASP's in 19 films. It depends on the quench, and isn't a prediction of a deposited film's stress.", "gpa": -2.2}, "thermal_conductivity": {"method": "Calculated by the harmonic theory of Allen and Feldman, in r²SCAN+rVV10 without spin, by our plane-wave PAW DFT code. That relaxed the cell's atoms again at its volume, to 0.003 eV/Å, and found its force constants by perturbation theory, at 500 eV and the k-point (¼, ¼, ¼). They were interpolated to 4×4×4 wavevectors. The long-ranged forces of the Born charges are left out in this cell, where the filled and empty levels at that k-point, which may be a defect's, lie within 0.5 eV, and the levels there are smeared by 0.05 eV. A mode's diffusivity sums its couplings to the others by the heat flux, and we gave that sum's delta function a Gaussian's standard deviation of 2.3 meV, which is four spacings of the lower half of the modes. The modes have Bose–Einstein statistics, and the structure is frozen at every temperature. Anharmonicity, the long free paths of sound waves, any electrons' heat and a film's interfaces are left out.", "known_error": "It failed its check, and can read far too low. For 17 films of silicon nitride, silicon and carbon at room temperature, it gave a median 0.7 of the measured value, and 0.4 to 1.0 for eight in ten. It told them apart no better than one constant does. Hydrogenated silicon came out at a third of the measured value, and a bulk diamond-like carbon at under a tenth. Three carbon films read 0.8 to 1.5 at room temperature, and 0.4 to 0.9 at 100 K.", "cautions": ["Some of these results are doubtful; see the notes after them."], "at_300_k_w_per_m_k": 1.31, "along_x_y_and_z_at_300_k_w_per_m_k": [1.11, 1.13, 1.69], "by_temperature_w_per_m_k": {"100 K": 0.374, "150 K": 0.643, "200 K": 0.902, "250 K": 1.13, "300 K": 1.31, "400 K": 1.58, "500 K": 1.76, "600 K": 1.87}, "notes_on_the_results": {"cautions": ["In this cell, halving or doubling the Gaussian changes the value at 100 K by 12%."]}}, "notes_on_the_results": {"remarks": ["1 of the 6 melts ended with crystallites or stacked layers, and is left out."]}, "run_times": ["r²SCAN+rVV10 relaxation, perturbation theory and Allen–Feldman sums in our DFT code (99 atoms): 374 s on 16 vCPUs (AMD EPYC)."]}